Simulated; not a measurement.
{"formula": "Zn3In2O6", "space_group": "R3m", "property": "orbital make-up of the electronic states", "method": {"name": "r²SCAN, with Löwdin's projections of the states", "program": "our DFT code", "known_error": "In our tests on 61 crystals, our DFT code and VASP agreed within 0.05 eV on a centre and 1 point on a share nine times in ten, but another choice of orbitals often changes a share by 10 to 60% of itself, and typically moves a centre by 0.1 eV, or by 0.3 for an early metal's d and 0.7 for a metal's p."}, "notes": ["Our DFT code projects the states on free atoms' orbitals, made orthogonal by Löwdin's method, and our own script averages over energy, so counts and shares are approximate.", "A shell's centre is the mean energy of the middle 80% of its filled states, over all its element's atoms, and its marks are the means around their 10% and 90% points. Its count includes its share of the bonds, so a formally empty shell has one too.", "What a shell has below the lowest energy that is counted, as in the 2s bands of N, O and F, is left out, so its count can be short.", "In our tests against measurement (in arXiv:1505.05245 and arXiv:2007.11150), r²SCAN put the d states of Zn and Cd 1.6 to 3.2 eV too high.", "Energies are from the valence-band top, and states are counted down to −12 eV, or −17 for Zn 3d and In 5s. A shell may have gaps between its marks, so its centre is a mean and needn't be a level. Weight in a distant band can pull a mark far out, and the centre too.", "The shares of the highest filled and the lowest empty state are means over any states that are degenerate with them. Those within 0.3 eV can differ, since a flatter band nearby can outweigh that state.", "These states are calculated without spin–orbit coupling, which would split In 5p.", "The remaining notes are on the crystal's structure and ground state.", "The gap of an oxide of Zn, Cd, In or tetravalent Sn in r²SCAN is often half the real one."], "caution": "Some of these results are doubtful; see the notes after them.", "structure": {"cell": {"a": 3.409, "c": 41.712}, "sites": [["Zn", "3a", 0, 0, 0], ["Zn", "3a", 0, 0, 0.1312], ["Zn", "3a", 0, 0, 0.5239], ["In", "3a", 0, 0, 0.2619], ["In", "3a", 0, 0, 0.3992], ["O", "3a", 0, 0, 0.0673], ["O", "3a", 0, 0, 0.1784], ["O", "3a", 0, 0, 0.3471], ["O", "3a", 0, 0, 0.452], ["O", "3a", 0, 0, 0.571], ["O", "3a", 0, 0, 0.9536]], "relaxed_in": "r²SCAN", "starting_structure": "a calculated one from the Alexandria database"}, "values": {"filled_shells": {"Zn 3d": {"electrons_per_atom": 9.9, "centre_eV": -4.39, "lower_mark_eV": -5.3, "upper_mark_eV": -2.3}, "In 5s": {"electrons_per_atom": 0.5, "centre_eV": -5.17, "lower_mark_eV": -6.8, "upper_mark_eV": -3.0}, "In 5p": {"electrons_per_atom": 0.7, "centre_eV": -3.57, "lower_mark_eV": -5.6, "upper_mark_eV": -1.5}, "O 2p": {"electrons_per_atom": 5.1, "centre_eV": -2.62, "lower_mark_eV": -5.3, "upper_mark_eV": -0.6}}, "shares_within_0.3_eV_of_the_valence_band_top_percent": {"O 2p": 78, "Zn 3d": 19, "the rest": 2}, "shares_within_0.3_eV_of_the_conduction_band_bottom_percent": {"In 5s": 29, "O 2p": 12, "In 5p": 1, "Zn 3d": 1, "the rest": 56}, "shares_of_the_highest_filled_state_percent": {"O 2p": 77, "Zn 3d": 22, "the rest": 1}, "shares_of_the_lowest_empty_state_percent": {"In 5s": 32, "O 2p": 4, "the rest": 63}}, "ground_state": {"method": "r²SCAN", "program": "our DFT code", "energy_above_hull_meV_per_atom": 84, "magnetic_order": "none"}, "notes_on_the_results": {"notes": ["The rest of the states lies in shells that aren't named, such as most elements' outer s, or in no orbital, as between the atoms. At the conduction-band bottom it is so large that the named shells are a poor description. Most metals' empty p shells aren't projected on, so their neighbours' counts and shares take in part of that weight.", "The remaining notes are on the crystal's structure and ground state.", "Another structure of this formula, one from the Materials Project in space group P2_1/m, lies 44 meV per atom below the crystal."]}, "run_times": {"this_property": ["Our DFT code, r²SCAN single point with density of states (11 atoms, 9×9×9 k-mesh, 19×19×19 k-mesh for the density of states): 56 s on 16 vCPUs (AMD EPYC)."]}}